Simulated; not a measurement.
{"formula": "Ca3Mo2Si4O14", "space_group": "C2/c", "property": "effective masses", "method": {"name": "r²SCAN+U without spin–orbit coupling or phonons, as the bare bands' conductivity masses, averaged over each edge's carriers at 300 K", "program": "The DFT code and BoltzTraP2 26.3.1"}, "notes": ["A carrier's mass is the harmonic mean over directions.", "The distance to the next band is the least at one k-point, among the states within 0.1 eV of the edge.", "A density-of-states mass is that of one band with both spins which would hold as many carriers.", "The moments are held in their order, which a real crystal may have lost at 300 K. Another order, even of nearly the same energy, can halve or double a heavy mass.", "Values are capped at 50 mₑ. A heavier mass is only rough, and the interpolation's noise can make it far too light.", "These masses can depend strongly on the U, and with the same U two codes differed by a quarter in one of our tests. Real carriers in such a crystal may hop as small polarons, which are left out.", "Coordinates of k are in the reciprocal axes of the conventional cell.", "The remaining notes are on the crystal's structure and ground state.", "The gap in r²SCAN+U may be too narrow, but a U on Mo or W can also open a gap in a crystal that is really a metal.", "r²SCAN+U can choose the wrong magnetic order, or give one to a crystal that really has none."], "caution": "Some of these results are doubtful; see the notes after them.", "structure": {"cell": {"a": 17.311, "b": 7.633, "c": 10.168, "beta": 123.39}, "sites": [["Ca", "4e", 0, 0.3079, 0.25], ["Ca", "8f", 0.2046, 0.0345, 0.4659], ["Mo", "4a", 0, 0, 0], ["Mo", "4e", 0, 0.7946, 0.25], ["Si", "8f", 0.1297, 0.352, 0.653], ["Si", "8f", 0.1802, 0.2878, 0.1557], ["O", "8f", 0.0578, 0.424, 0.6921], ["O", "8f", 0.0734, 0.0007, 0.7406], ["O", "8f", 0.0908, 0.2069, 0.5143], ["O", "8f", 0.1004, 0.1743, 0.0078], ["O", "8f", 0.1714, 0.4913, 0.0946], ["O", "8f", 0.19, 0.285, 0.3205], ["O", "8f", 0.2229, 0.2839, 0.8239]], "relaxed_in": "r²SCAN+U (U = 2.7 eV on Mo)", "starting_structure": "a calculated one from the Materials Project"}, "values": {"electron_mass_mₑ": 0.53, "electron_masses_by_direction_mₑ": {"at 8° from the normal to the bc plane": 0.48, "at 8° from c": 0.56, "along b": 0.57}, "electron_density_of_states_mass_mₑ": 0.45, "effective_density_of_conduction_states_at_300_K_per_cm3": 7.6e+18, "conduction_bottom_at": "Γ", "distance_to_the_next_conduction_band_of_its_spin_eV": 0.35, "distance_to_the_conduction_bottom_of_the_other_spin_eV": 0.01, "hole_mass_mₑ": 7.9, "hole_masses_by_direction_mₑ": {"along c": 2.7, "along b": "over 50", "normal to the bc plane": "over 50"}, "hole_density_of_states_mass_mₑ": 7.9, "effective_density_of_valence_states_at_300_K_per_cm3": 5.6e+20, "valence_top_at": "zone-boundary point k = (0.5, 0.5, 0)", "distance_to_the_next_valence_band_of_its_spin_eV": 0.05, "distance_to_the_valence_top_of_the_other_spin_eV": 0.4}, "ground_state": {"method": "r²SCAN+U", "program": "dft", "energy_above_hull_meV_per_atom": 71, "magnetic_order": "ferrimagnetic"}, "notes_on_the_results": {"notes": ["Holes, whose edge lies at the zone-boundary point k = (0.5, 0.5, 0): 2.70 mₑ along c, 210 along b and over 350 normal to the bc plane, with a harmonic mean of 7.94. Their density-of-states mass, that of one band with both spins which would hold as many carriers as all their valleys do, is 7.90 mₑ. At the edge's own wavevector, the next band of its spin lies 0.31 eV lower. Among the states within 0.1 eV of the edge, that vertical distance falls to about 0.05 eV. The other spin's edge lies about 0.40 eV lower.", "HSE06 puts the valence top at Γ, so the holes' masses may differ from these.", "The remaining notes are on the crystal's structure and ground state.", "Its opposed Mo moments are equal, as in an antiferromagnet, and it counts as ferrimagnetic only because no symmetry relates their sites.", "A U works against bonds between atoms of Mo or W, and favours moments in their place. In this crystal, atoms of Mo or W have moments, and their polyhedra share edges or faces. Not all such neighbours really bond. But if these do, their moments, their couplings and the gap may be false, and a form with shorter bonds may be more stable. An oxide may also seem much more stable than it is: of 36 with such moments, the U lowered the energy above the hull in 28, and by over 100 meV per atom in 11."], "on_the_method": {"known_error": "We have no test on magnets or on bands as narrow as its holes', whose masses depend strongly on the functional and the U, and whose real carriers often hop as small polarons."}}, "run_times": {"this_property": ["r²SCAN+U single point with band energies, 6 runs (46 atoms, 80 k-points, spin-polarised): from 68 s (bands at 1 k-point) to 6.5 min (bands at 320 k-points) on 16 vCPUs, summing to 21 min.", "BoltzTraP2, band interpolation and Boltzmann transport (46 atoms, 7 bands, 573 irreducible k-points): 6 s on 4 vCPUs (AMD EPYC).", "Together these used 5.6 vCPU-hours."]}}